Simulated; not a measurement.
{"formula": "InS", "space_group": "Pnnm", "property": "Raman spectrum", "method": {"name": "harmonic modes at Γ, from force constants, Born charges and Raman tensors by perturbation theory in r²SCAN, with Placzek's formula for a powder's areas at 532 nm and 300 K, off resonance", "program": "The DFT code, with our own scripts for the modes, their symmetries and their areas", "known_error": "In our tests on 40 insulators, half of 110 measured Raman lines were met within 1.4%, and nine in ten within 7%; the line of largest area was the one that is measured strongest in 8 of 10 crystals (whose spectra we took from memory), and no efficiency was set against a measured one."}, "notes": ["Strongest means of largest area. Widths aren't calculated, and a narrow line may stand taller.", "The remaining notes are on the crystal's structure and ground state.", "The gap in r²SCAN is typically 20 to 30% too narrow, by our tests."], "caution": "Some of these results are doubtful; see the notes after them.", "values": {"lines_allowed_by_symmetry": 12, "strongest_line_cm-1": 146, "strongest_line_percent_of_area": 59, "strongest_line_efficiency_1e-9_per_cm_per_sr": 8900, "total_efficiency_1e-9_per_cm_per_sr": 15000, "lines": [{"frequency_cm-1": 41, "symmetry": "B2g", "area_percent_of_strongest": null, "kinetic_energy_and_motion": "In 81%, S 19%"}, {"frequency_cm-1": 58, "symmetry": "Ag", "area_percent_of_strongest": 11, "kinetic_energy_and_motion": "In 85%, S 15%"}, {"frequency_cm-1": 72, "symmetry": "B3g", "area_percent_of_strongest": 3, "kinetic_energy_and_motion": "In 92%"}, {"frequency_cm-1": 146, "symmetry": "Ag", "area_percent_of_strongest": 100, "kinetic_energy_and_motion": "S 56%, In 44%"}, {"frequency_cm-1": 155, "symmetry": "B1g", "area_percent_of_strongest": 7, "kinetic_energy_and_motion": "In 82%, S 18%"}, {"frequency_cm-1": 221, "symmetry": "Ag", "area_percent_of_strongest": 18, "kinetic_energy_and_motion": "In 64%, S 36%"}, {"frequency_cm-1": 312, "symmetry": "Ag", "area_percent_of_strongest": 27, "kinetic_energy_and_motion": "S 93%; stretches In–S"}, {"frequency_cm-1": 338, "symmetry": "B1g", "area_percent_of_strongest": "<1", "kinetic_energy_and_motion": "S 79%, In 21%; stretches In–S"}], "other_lines_cm-1": [99, 227, 246, 273], "optical_modes_by_where_symmetry_allows_them": {"Raman": "4Ag + 4B1g + 2B2g + 2B3g", "infrared": "B1u + 3B2u + 3B3u", "neither Raman nor infrared": "2Au"}, "mean_electronic_permittivity": 7.85}, "structure": {"cell": {"a": 4.706, "b": 10.657, "c": 3.964}, "sites": [["In", "4g", 0.124, 0.1194, 0], ["S", "4g", 0.0419, 0.6552, 0]], "relaxed_in": "r²SCAN", "starting_structure": "a measured one from the Crystallography Open Database"}, "ground_state": {"method": "r²SCAN", "program": "dft", "energy_above_hull_meV_per_atom": 0, "magnetic_order": "none"}, "notes_on_the_results": {"notes": ["Of the 12 lines, 8 are described in full. What is described has about 98% of the area, and takes in every line above 50 cm⁻¹ that has 3% of the strongest one's area or more.", "Its lines under 50 cm⁻¹ aren't counted among the strongest, in the shares or in the efficiencies. They lie close to the laser's own line, and their areas go nearly as the inverse square of an unsure frequency. As calculated, and in percent of the strongest line above 50 cm⁻¹, the area is 3 at 41 cm⁻¹.", "With a least direct gap of only 2.12 eV in r²SCAN, the Raman strengths are rough, and in our test a gap of 1.2 eV gave ZnO the wrong strongest line. They grow fast as a gap narrows, so any error in the gap shows in them, and a laser of 2.33 eV that is near the real gap, or above it, gives other strengths, by resonance.", "A separate calculation of its harmonic spectrum, by frozen waves, found no imaginary mode at its own wavevectors.", "The remaining notes are on the crystal's structure and ground state.", "Its volume ends 7% larger than in the measured structure from which it began, which is beyond the usual error."]}, "run_times": {"this_property": ["r²SCAN DFPT Γ-point phonons, permittivity and Born charges with their ground state (8 atoms, 80 k-points, 320-point k-mesh for the field's response in a reduced basis): 2.3 min on 16 vCPUs (AMD EPYC).", "r²SCAN DFPT Raman tensors and χ⁽²⁾ with their ground state (8 atoms, 90 k-points, 720-point k-mesh for the field's response in a reduced basis): 12 min on 16 vCPUs (Intel Xeon).", "Together these used 3.8 vCPU-hours."]}}